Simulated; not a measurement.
{"material": "amorphous Sb₂₈Ge₁₃Ga₆Te₅₃", "nominal_atomic_percent": {"Ga": 6.0, "Ge": 13.0, "Sb": 28.0, "Te": 53.0}, "how_its_cells_were_made": "A learned potential (a NEP) cooled 6 melts of about 100 atoms (starting temperature 1200 K) at 0.7 to 2.1 K/ps, under 0.3 GPa, and another, PET-MAD, annealed them. VASP, in r²SCAN+rVV10 without spin, then relaxed each glass's atoms and volume at 0 K. The melts were cooled under a load, which was chosen to bring six trial glasses near their measured densities. So fast a quench leaves more disorder than a real glass has, and the composition may really crystallise or unmix.", "cell": "Number 1 of 6. One cell's values scatter about the glass's.", "atoms_in_the_cell": {"Ga": 6, "Ge": 13, "Sb": 28, "Te": 53}, "structure": {"method": "A learned potential's quench, last relaxed in r²SCAN+rVV10 by our DFT code.", "cubic_cell_side_angstrom": 14.899, "positions_angstrom": {"Ga": [[3.23, 14.28, 6.88], [6.7, 9.41, 7.33], [0.94, 10.38, 1.97], [0.32, 7.6, 8.07], [10.94, 2.97, 13.69], [1.32, 6.43, 2.86]], "Ge": [[1.9, 10.8, 7.28], [8.24, 1.98, 7.08], [8.89, 0.97, 11.16], [1.05, 4.19, 12.51], [4.42, 13.68, 13.7], [8.55, 12.8, 6.76], [1.88, 3.94, 8.37], [4.45, 9.5, 14.49], [12.27, 7.28, 10.26], [10.54, 3.78, 9.55], [11.55, 6.26, 6.26], [12.0, 0.98, 6.89], [12.1, 8.56, 1.71]], "Sb": [[9.26, 9.35, 13.44], [4.77, 6.46, 6.77], [2.98, 1.29, 10.9], [3.21, 2.76, 4.27], [4.37, 12.19, 10.3], [11.07, 3.22, 2.57], [7.67, 11.69, 12.55], [14.36, 4.06, 5.02], [8.97, 10.49, 3.42], [7.05, 6.09, 13.93], [2.96, 0.79, 14.89], [12.38, 4.67, 0.34], [11.05, 11.89, 9.79], [1.91, 4.58, 0.98], [0.78, 14.85, 13.21], [14.16, 0.15, 8.51], [6.73, 2.31, 2.93], [8.95, 14.13, 0.89], [1.11, 8.06, 11.89], [4.89, 6.35, 12.07], [12.31, 10.22, 7.62], [8.1, 7.44, 11.55], [13.21, 11.62, 13.97], [0.26, 13.79, 4.47], [5.69, 7.16, 4.03], [6.54, 13.66, 4.95], [14.55, 13.63, 0.75], [8.17, 5.75, 4.82]], "Te": [[0.86, 2.48, 2.68], [3.9, 2.82, 13.21], [7.91, 3.2, 9.47], [0.6, 8.92, 5.84], [7.41, 6.88, 7.75], [8.67, 4.59, 2.07], [4.56, 4.54, 2.02], [6.44, 9.89, 4.74], [6.73, 8.34, 0.69], [11.23, 0.96, 0.71], [14.71, 9.38, 14.69], [10.58, 11.84, 5.35], [6.36, 3.59, 5.68], [6.24, 12.09, 0.06], [4.29, 3.01, 9.12], [13.33, 13.34, 10.67], [1.53, 1.34, 6.35], [12.64, 0.49, 4.42], [2.97, 7.06, 14.03], [14.02, 6.22, 12.5], [5.35, 9.14, 11.85], [1.98, 5.36, 5.27], [13.59, 6.29, 3.45], [6.91, 1.05, 0.07], [2.99, 12.23, 5.24], [10.29, 8.12, 3.84], [10.68, 3.34, 6.45], [13.6, 5.48, 7.84], [10.66, 6.92, 0.06], [11.51, 1.81, 11.34], [11.02, 10.97, 0.82], [8.25, 2.79, 13.22], [14.37, 9.56, 9.64], [2.21, 13.59, 9.21], [0.4, 2.72, 10.29], [7.93, 11.17, 8.78], [2.74, 11.91, 12.67], [2.18, 6.47, 9.64], [10.06, 14.45, 8.24], [11.54, 9.61, 11.71], [5.73, 0.05, 7.32], [10.51, 8.03, 8.09], [4.62, 0.22, 3.1], [10.39, 5.67, 11.58], [14.43, 2.44, 13.97], [2.74, 8.64, 2.67], [5.65, 14.48, 11.44], [4.16, 9.07, 7.89], [13.88, 11.36, 3.38], [9.8, 13.55, 13.02], [8.68, 0.42, 4.02], [2.2, 12.56, 1.27], [14.21, 12.73, 6.91]]}}, "density": {"method": "The volume that VASP's r²SCAN+rVV10 gave after the learned potential's quench.", "known_error": "It was about 4% under the measured density in 32 chalcogenide glasses and films.", "g_per_cm3": 5.79}, "thermal_conductivity": {"method": "Calculated by the harmonic theory of Allen and Feldman, in r²SCAN+rVV10 without spin, by our plane-wave PAW DFT code. That relaxed the cell's atoms again at its volume, to 0.003 eV/Å, and found its force constants by perturbation theory, at 420 eV and Γ. They were interpolated to 4×4×4 wavevectors. The long-ranged forces of the Born charges are left out in this cell, where the filled and empty levels at that k-point, which may be a defect's, lie within 0.5 eV, and the levels there are smeared by 0.05 eV. A mode's diffusivity sums its couplings to the others by the heat flux, and we gave that sum's delta function a Gaussian's standard deviation of 0.28 meV, which is four spacings of the lower half of the modes. The modes have Bose–Einstein statistics, and the structure is frozen at every temperature. Anharmonicity, the long free paths of sound waves, any electrons' heat and a film's interfaces are left out.", "known_error": "It usually reads low, and it failed its check on changes. For about 35 chalcogenide glasses and films at room temperature, it gave a median of about 0.75 of the measured value, and 0.6 to 1.15 for eight in ten. Most bulk selenides read about 0.7, as did Ge₂Sb₂Te₅, the best-measured film, while one laboratory's films and two Te-rich glasses mostly read high. It followed the changes among bulk Ge–Ga–Se glasses, but among like tellurides it did worse than assuming none. Other temperatures are unchecked, and many such glasses soften or crystallise below 600 K.", "at_300_k_w_per_m_k": 0.154, "along_x_y_and_z_at_300_k_w_per_m_k": [0.152, 0.177, 0.135], "by_temperature_w_per_m_k": {"100 K": 0.145, "150 K": 0.151, "200 K": 0.153, "250 K": 0.154, "300 K": 0.154, "400 K": 0.155, "500 K": 0.155, "600 K": 0.155}}, "notes_on_the_results": {"remarks": ["1 of the 6 melts showed Bragg peaks at first, and ended amorphous only when cooled again, faster."]}, "run_times": ["r²SCAN+rVV10 relaxation, perturbation theory and Allen–Feldman sums in our DFT code (100 atoms): 4,182 s on 16 vCPUs (AMD EPYC)."]}